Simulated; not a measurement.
{"formula": "Cs2Ca2P6O18·2H2O", "space_group": "P2_1/c", "property": "Bader charges", "method": {"name": "r²SCAN, with Bader's analysis of the density", "program": "our DFT code", "known_error": "In our tests on over 100 crystals, our DFT code's and VASP's mean charges of an element differed by 0.01 e in the median, and by about 0.3 e at most, in perchlorates, where our DFT code's match a calculation with all the electrons."}, "notes": ["Sites are numbered by element in the order of the structure's list, and are given only where an element's atoms differ by 0.05 e or more.", "A Bader charge is not an oxidation state: in a salt it's usually smaller, and in an alloy it also counts how the atoms share the space.", "Our own script averages the atoms' charges, and gives any maximum of the density on a bond between two like atoms of a non-metal or metalloid to those atoms.", "The remaining notes are on the crystal's structure and ground state.", "The gap in r²SCAN is typically 20 to 30% too narrow, by our tests."], "values": {"mean_charges_e": {"Cs": 0.92, "Ca": 1.69, "H": 0.63, "P": 3.86, "O": -1.55}, "charges_of_unlike_sites_e": {"O1": -1.61, "O2": -1.55, "O3": -1.61, "O4": -1.57, "O5": -1.56, "O6": -1.6, "O7": -1.56, "O8": -1.56, "O9": -1.26, "O10": -1.56}, "mean_basin_volumes_Å3": {"Cs": 37.5, "Ca": 12.1, "H": 2.2, "P": 2.9, "O": 18.0}}, "structure": {"cell": {"a": 9.067, "b": 12.355, "c": 9.869, "beta": 116.74}, "sites": [["Cs", "4e", 0.0636, 0.202, 0.045], ["Ca", "4e", 0.4119, 0.604, 0.7252], ["H", "4e", 0.3187, 0.1612, 0.4695], ["H", "4e", 0.4279, 0.2359, 0.0003], ["P", "4e", 0.1007, 0.5212, 0.8417], ["P", "4e", 0.2622, 0.0147, 0.8573], ["P", "4e", 0.3184, 0.6144, 0.1372], ["O", "4e", 0.089, 0.0616, 0.732], ["O", "4e", 0.1138, 0.0987, 0.3449], ["O", "4e", 0.1482, 0.5663, 0.009], ["O", "4e", 0.1853, 0.5864, 0.7703], ["O", "4e", 0.244, 0.5153, 0.4951], ["O", "4e", 0.2858, 0.5955, 0.2832], ["O", "4e", 0.318, 0.7331, 0.1152], ["O", "4e", 0.3873, 0.0971, 0.8673], ["O", "4e", 0.4022, 0.2046, 0.5505], ["O", "4e", 0.46, 0.5486, 0.1478]], "relaxed_in": "r²SCAN", "starting_structure": "a calculated one from the Materials Project"}, "ground_state": {"method": "r²SCAN", "program": "our DFT code", "energy_above_hull_meV_per_atom": 19, "magnetic_order": "none"}, "run_times": {"this_property": ["Our DFT code, r²SCAN single point with Bader charges (68 atoms, 48 k-points): 72 s on 16 vCPUs (AMD EPYC)."]}}